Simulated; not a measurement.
{"formula": "AgCuSb2Se4", "space_group": "C2", "property": "Bader charges", "method": {"name": "r²SCAN+rVV10, with Bader's analysis of the density", "program": "our DFT code", "known_error": "In our tests on over 100 crystals, our DFT code's and VASP's mean charges of an element differed by 0.01 e in the median, and by about 0.3 e at most, in perchlorates, where our DFT code's match a calculation with all the electrons."}, "notes": ["A Bader charge is not an oxidation state: in a salt it's usually smaller, and in an alloy it also counts how the atoms share the space.", "Our own script averages the atoms' charges, and gives any maximum of the density on a bond between two like atoms of a non-metal or metalloid to those atoms.", "Electrons between the atoms, as in an electride, count as an atom's unless the density has a maximum there.", "The values leave out spin–orbit coupling.", "The remaining notes are on the crystal's structure and ground state.", "r²SCAN+rVV10 puts Cu's and Ag's filled d levels too high, so such a compound's gap is typically 0.6 to 1.1 eV too narrow, and can close."], "structure": {"cell": {"a": 13.141, "b": 4.528, "c": 6.884, "beta": 106.73}, "sites": [["Ag", "2a", 0, 0, 0], ["Cu", "2b", 0, 0.4859, 0.5], ["Sb", "4c", 0.2495, 0.867, 0.7446], ["Se", "4c", 0.1197, 0.7559, 0.3542], ["Se", "4c", 0.119, 0.2735, 0.8095]], "relaxed_in": "r²SCAN+rVV10", "starting_structure": "a calculated one from the Alexandria database"}, "values": {"mean_charges_e": {"Ag": 0.33, "Cu": 0.43, "Sb": 0.97, "Se": -0.67}, "mean_basin_volumes_Å3": {"Ag": 22.1, "Cu": 15.0, "Sb": 23.9, "Se": 27.8}}, "ground_state": {"method": "r²SCAN+rVV10", "program": "our DFT code", "energy_above_hull_meV_per_atom": 45, "magnetic_order": "none"}, "run_times": {"this_property": ["Our DFT code, r²SCAN+rVV10 single point with Bader charges (8 atoms, 225 k-points): 84 s on 4 vCPUs (AMD EPYC)."]}}